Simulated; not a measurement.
{"series": "Monolayers with Mo as an interstitial", "what_changes": "the host", "about": "These values are gathered from the members' own records, and the series may have further members that aren't given here. A pair of members is compared in the methods that have both. The methods disagree on it if two put it in opposite orders, each by more than any stated margin, and it's otherwise too close to tell if one is within that margin. Signs are counted likewise. A percentage is null where the mean size is within the margin. Agreement between methods doesn't show that they're right.", "quantities": [{"quantity": "the neutral defect's formation energy, with every element from its own phase, in eV", "methods_and_checks": ["Plane-wave DFT, of single defects or pairs in free-standing monolayers, in cells of 72 to 252 sites at Γ, with no spin–orbit coupling. Each charge's lowest shape and spin was searched for, and charged cells are corrected to a lone defect. HSE06, r²SCAN+rVV10 and rev-vdW-DF2 are relaxed on their own lattices. The screened hybrid, whose exact exchange follows the sheet's screening, is a single point on HSE06's structure. X_Y is X on a site of Y, v a vacancy, ad an adatom and i an interstitial. The levels missed their lab check, by about 15% of the gap against 12 that were measured on substrates, and ordered those no better than chance. HSE06's type of doping was right in 24 of 26 cases. No formation energy was checked against a measurement."], "members": [{"member": "Mo_i in MoS₂", "note": "At the charge 0 the same atoms were 0.9 eV lower as another defect, in HSE06, which isn't counted.", "HSE06": 4.43, "r²SCAN+rVV10": 4.31, "rev-vdW-DF2": 4.29}, {"member": "Mo_i in WS₂", "note": "At the charge 0 the same atoms were 1.4 eV lower as another defect, in HSE06, which isn't counted.", "HSE06": 5.31, "r²SCAN+rVV10": 5.22, "rev-vdW-DF2": 5.05}, {"member": "Mo_i in WSe₂", "note": "At the charge 0 the same atoms were 1.4 eV lower as another defect, in HSE06, which isn't counted.", "HSE06": 5.13, "r²SCAN+rVV10": 5.16, "rev-vdW-DF2": 5.11}, {"member": "Mo_i in MoSe₂", "note": "At the charge 0 the same atoms were 0.9 eV lower as another defect, in HSE06, which isn't counted.", "HSE06": 4.46, "r²SCAN+rVV10": 4.58, "rev-vdW-DF2": 4.59}, {"member": "Mo_i in MoTe₂", "HSE06": 1.9, "r²SCAN+rVV10": 2.13, "rev-vdW-DF2": 2.18}, {"member": "Mo_i in InSe", "HSE06": 3.22, "r²SCAN+rVV10": 3.5, "rev-vdW-DF2": 3.56}, {"member": "Mo_i in HfS₂", "note": "At the charge 0 the same atoms were 0.6 eV lower as another defect, in HSE06, which isn't counted.", "HSE06": 3.21, "r²SCAN+rVV10": 3.44, "rev-vdW-DF2": 3.06}, {"member": "Mo_i in PtSe₂", "note": "At the charge 0 the same atoms were 0.5 eV lower as another defect, in HSE06, which isn't counted.", "HSE06": 2.06, "r²SCAN+rVV10": 2.12, "rev-vdW-DF2": 2.18}, {"member": "Mo_i in SnS₂", "note": "At the charge 0, r²SCAN+rVV10 has another shape or spin than HSE06, and rev-vdW-DF2 starts from that. At the charge 0 the same atoms were 2.3 eV lower as another defect, in HSE06, which isn't counted.", "HSE06": 1.97, "r²SCAN+rVV10": 2.26, "rev-vdW-DF2": 1.64}, {"member": "Mo_i in MoSi₂N₄", "note": "At the charge 0 the same atoms were 3.2 eV lower as another defect, in HSE06, which isn't counted.", "HSE06": 8.46, "r²SCAN+rVV10": 8.46, "rev-vdW-DF2": 8.01}, {"member": "Mo_i in MoSSe", "note": "At the charge 0 the same atoms were 1.1 eV lower as another defect, in HSE06, which isn't counted.", "HSE06": 4.55, "r²SCAN+rVV10": 4.44, "rev-vdW-DF2": 4.4}], "agreement": {"margin": 0.1, "all methods": {"on_each_member's_sign": {"agree": 11, "disagree": 0}, "on_each_pair's_order": {"agree": 48, "disagree": 2, "too_close_to_tell": 5}}, "r²SCAN+rVV10 against HSE06": {"on_each_member's_sign": {"agree": 11, "disagree": 0}, "on_each_pair's_order": {"agree": 48, "disagree": 0, "too_close_to_tell": 7}, "mean_difference": 0.0836, "mean_absolute_difference_as_percent_of_the_mean_size": 3.5, "mean_absolute_difference_in_changes_between_members_as_percent_of_their_mean_size": 8.6}, "rev-vdW-DF2 against HSE06": {"on_each_member's_sign": {"agree": 11, "disagree": 0}, "on_each_pair's_order": {"agree": 48, "disagree": 0, "too_close_to_tell": 7}, "mean_difference": -0.0573, "mean_absolute_difference_as_percent_of_the_mean_size": 5.3, "mean_absolute_difference_in_changes_between_members_as_percent_of_their_mean_size": 13.9}}}, {"quantity": "the (+1/0) level, in eV above the middle of each method's own gap", "methods_and_checks": ["Plane-wave DFT, of single defects or pairs in free-standing monolayers, in cells of 72 to 252 sites at Γ, with no spin–orbit coupling. Each charge's lowest shape and spin was searched for, and charged cells are corrected to a lone defect. HSE06, r²SCAN+rVV10 and rev-vdW-DF2 are relaxed on their own lattices. The screened hybrid, whose exact exchange follows the sheet's screening, is a single point on HSE06's structure. X_Y is X on a site of Y, v a vacancy, ad an adatom and i an interstitial. The levels missed their lab check, by about 15% of the gap against 12 that were measured on substrates, and ordered those no better than chance. HSE06's type of doping was right in 24 of 26 cases. No formation energy was checked against a measurement."], "members": [{"member": "Mo_i in MoS₂", "note": "HSE06's gap is 2.22 eV. At the charge 0 the same atoms were 0.9 eV lower as another defect, in HSE06, which isn't counted.", "HSE06": -0.69, "r²SCAN+rVV10": -0.65, "rev-vdW-DF2": -0.69}, {"member": "Mo_i in WS₂", "note": "HSE06's gap is 2.36 eV. At the charge 0 the same atoms were 1.4 eV lower as another defect, in HSE06, which isn't counted.", "HSE06": -0.94, "screened hybrid": -0.91, "r²SCAN+rVV10": -0.87, "rev-vdW-DF2": -0.91}, {"member": "Mo_i in WSe₂", "note": "HSE06's gap is 2.08 eV. At the charge 0 the same atoms were 1.4 eV lower as another defect, in HSE06, which isn't counted.", "HSE06": -0.49, "screened hybrid": -0.46, "r²SCAN+rVV10": -0.46, "rev-vdW-DF2": -0.53}, {"member": "Mo_i in MoSe₂", "note": "HSE06's gap is 1.98 eV. At the charge 0 the same atoms were 0.9 eV lower as another defect, in HSE06, which isn't counted.", "HSE06": -0.37, "screened hybrid": -0.33, "r²SCAN+rVV10": -0.34, "rev-vdW-DF2": -0.42}, {"member": "Mo_i in MoTe₂", "note": "HSE06's gap is 1.57 eV.", "HSE06": -0.39, "screened hybrid": -0.31, "r²SCAN+rVV10": -0.33, "rev-vdW-DF2": -0.39}, {"member": "Mo_i in InSe", "note": "HSE06's gap is 2.27 eV.", "HSE06": -0.04, "screened hybrid": -0.03, "r²SCAN+rVV10": -0.22, "rev-vdW-DF2": -0.23}, {"member": "Mo_i in HfS₂", "note": "HSE06's gap is 2.18 eV. At the charge 0 the same atoms were 0.6 eV lower as another defect, in HSE06, which isn't counted.", "HSE06": 0.33, "screened hybrid": 0.32, "r²SCAN+rVV10": 0.21, "rev-vdW-DF2": 0.06}, {"member": "Mo_i in PtSe₂", "note": "HSE06's gap is 1.98 eV. At the charge 0 the same atoms were 0.5 eV lower as another defect, in HSE06, which isn't counted.", "HSE06": -0.43, "screened hybrid": -0.34, "r²SCAN+rVV10": -0.36, "rev-vdW-DF2": -0.27}, {"member": "Mo_i in SnS₂", "note": "HSE06's gap is 2.52 eV. At the charge 0, r²SCAN+rVV10 has another shape or spin than HSE06, and rev-vdW-DF2 starts from that. At the charge 0 the same atoms were 2.3 eV lower as another defect, in HSE06, which isn't counted.", "HSE06": 0.37, "screened hybrid": 0.35, "r²SCAN+rVV10": 0.3, "rev-vdW-DF2": 0.1}, {"member": "Mo_i in MoSi₂N₄", "note": "HSE06's gap is 2.28 eV. At the charge 0 the same atoms were 3.2 eV lower as another defect, in HSE06, which isn't counted.", "HSE06": -0.44, "screened hybrid": -0.44, "r²SCAN+rVV10": -0.48, "rev-vdW-DF2": -0.48}, {"member": "Mo_i in MoSSe", "note": "HSE06's gap is 2.10 eV. At the charge +1 the same atoms were 1.0 eV lower as another defect, in r²SCAN+rVV10's rough search, which isn't counted. At the charge 0 the same atoms were 1.1 eV lower as another defect, in HSE06, which isn't counted.", "HSE06": -0.71, "screened hybrid": -0.69, "r²SCAN+rVV10": -0.65, "rev-vdW-DF2": -0.71}]}, {"quantity": "the (0/-1) level, in eV above the middle of each method's own gap", "methods_and_checks": ["Plane-wave DFT, of single defects or pairs in free-standing monolayers, in cells of 72 to 252 sites at Γ, with no spin–orbit coupling. Each charge's lowest shape and spin was searched for, and charged cells are corrected to a lone defect. HSE06, r²SCAN+rVV10 and rev-vdW-DF2 are relaxed on their own lattices. The screened hybrid, whose exact exchange follows the sheet's screening, is a single point on HSE06's structure. X_Y is X on a site of Y, v a vacancy, ad an adatom and i an interstitial. The levels missed their lab check, by about 15% of the gap against 12 that were measured on substrates, and ordered those no better than chance. HSE06's type of doping was right in 24 of 26 cases. No formation energy was checked against a measurement."], "members": [{"member": "Mo_i in MoS₂", "note": "HSE06's gap is 2.22 eV. At the charge 0 the same atoms were 0.9 eV lower as another defect, in HSE06, which isn't counted.", "HSE06": 1.13, "screened hybrid": 1.13, "r²SCAN+rVV10": 1.1, "rev-vdW-DF2": 1.08}, {"member": "Mo_i in WS₂", "note": "HSE06's gap is 2.36 eV. At the charge 0 the same atoms were 1.4 eV lower as another defect, in HSE06, which isn't counted.", "HSE06": 1.15, "screened hybrid": 1.16, "r²SCAN+rVV10": 1.14, "rev-vdW-DF2": 1.12}, {"member": "Mo_i in WSe₂", "note": "HSE06's gap is 2.08 eV. At the charge 0 the same atoms were 1.4 eV lower as another defect, in HSE06, which isn't counted.", "HSE06": 0.79, "screened hybrid": 0.82, "r²SCAN+rVV10": 0.79, "rev-vdW-DF2": 0.76}, {"member": "Mo_i in MoSe₂", "note": "HSE06's gap is 1.98 eV. At the charge 0 the same atoms were 0.9 eV lower as another defect, in HSE06, which isn't counted.", "HSE06": 0.66, "screened hybrid": 0.74, "r²SCAN+rVV10": 0.73, "rev-vdW-DF2": 0.72}, {"member": "Mo_i in MoTe₂", "note": "HSE06's gap is 1.57 eV.", "HSE06": 0.45, "screened hybrid": 0.54, "r²SCAN+rVV10": 0.52, "rev-vdW-DF2": 0.56}, {"member": "Mo_i in InSe", "note": "HSE06's gap is 2.27 eV.", "HSE06": 1.24, "screened hybrid": 1.22, "r²SCAN+rVV10": 1.03, "rev-vdW-DF2": 1.01}, {"member": "Mo_i in HfS₂", "note": "HSE06's gap is 2.18 eV. At the charge 0 the same atoms were 0.6 eV lower as another defect, in HSE06, which isn't counted.", "HSE06": 1.17, "screened hybrid": 1.09, "r²SCAN+rVV10": 1.01}, {"member": "Mo_i in PtSe₂", "note": "HSE06's gap is 1.98 eV. The defect overlaps its images, so this value depends on the cell's size. In r²SCAN+rVV10 it moves by +0.24 eV from Γ to the zone's boundary. At the charge 0 the same atoms were 0.5 eV lower as another defect, in HSE06, which isn't counted. At the charge -1 the same atoms were 0.4 eV lower as another defect, in HSE06, which isn't counted."}, {"member": "Mo_i in SnS₂", "note": "HSE06's gap is 2.52 eV. At the charge 0, r²SCAN+rVV10 has another shape or spin than HSE06, and rev-vdW-DF2 starts from that. At the charge 0 the same atoms were 2.3 eV lower as another defect, in HSE06, which isn't counted.", "HSE06": 1.45, "screened hybrid": 1.51, "r²SCAN+rVV10": 1.29}, {"member": "Mo_i in MoSi₂N₄", "note": "HSE06's gap is 2.28 eV. At the charge 0 the same atoms were 3.2 eV lower as another defect, in HSE06, which isn't counted.", "HSE06": 1.44, "screened hybrid": 1.38, "r²SCAN+rVV10": 1.26, "rev-vdW-DF2": 1.23}, {"member": "Mo_i in MoSSe", "note": "HSE06's gap is 2.10 eV. At the charge 0 the same atoms were 1.1 eV lower as another defect, in HSE06, which isn't counted.", "HSE06": 0.88, "screened hybrid": 0.95, "r²SCAN+rVV10": 0.93, "rev-vdW-DF2": 0.81}]}]}